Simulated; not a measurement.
{"material": "amorphous Ti₀.₆Si₀.₄O₂ on GaN", "family": "amorphous insulators on GaN and silicon carbide", "design": {"channel": "GaN", "host": "Ti", "guest": "Si", "share": 0.4, "nitrogen": 0}, "what": "one cell of amorphous Ti₀.₆Si₀.₄O₂", "formula": "Ti21O70Si14", "method": "Quenched from the melt with the learned potential PET-MAD, which also gave the vibrations, and relaxed with its cell in r²SCAN (our DFT code). The gap with vibrations is from one snapshot, so its difference from the gap at rest is noisy. A gap is at Γ. It passes over one filled level for every 20 anions, and up to as many empty ones that are spread over fewer than ten atoms. The optical permittivity is from r²SCAN in VASP.", "check_against_measurements": {"summary": "Barriers for holes were compared with 18 photoemission values from three groups, mostly of simple oxides on GaN. A change of insulator within one group's values was 0.63 eV off, against 1.03 eV for predicting no change, but among the metal oxides alone it was hardly better than predicting no change. Barriers for electrons failed the same check (1.6 eV off, no better than no change), and oxynitrides, the interface's own dipole and the other properties are unchecked.", "properties": {"barrier for holes": {"bar": "missed, with an error in a change of 0.63 eV, where 0.5 was allowed and predicting no change gives 1.03", "least_change_taken_as_resolved": "0.65 eV"}}, "failed": {"barrier for electrons": "an error in a change of 1.63 eV, against a bar of 0.50 and 1.60 for predicting no change"}}, "known_limit": "Against 12 measured cases on GaN and SiC, ten of this method's conduction edges were within about 0.8 eV, as often high as low. MgO's was about 3 eV too low, and that of an oxide of Al and Ti 1.5 eV too high. So a change in the barrier for electrons between insulators was no better than predicting none.", "caveats": ["By our own rule, a cell is partly crystallised if its cations' strongest Bragg peak is over half a perfect crystal's. Glassy ones have 0.15 to 0.4 of it, and some lie between.", "The hybrid's gaps of these glasses can miss those of real films by about 2 eV either way. Silica's is 9.9 eV against a measured 8.9 (Afanas'ev and Stesmans, 2000), and MgO's barriers on GaN are 2.3 eV for holes and 0.1 for electrons, against a measured 1.2 and 2.8 (Supardan and colleagues, 2019)."], "quench_ps": 13.8, "partly_crystallised": false, "density_g_cm3": 2.877, "optical_permittivity_zz": 3.522, "gap_ev": {"r2scan": 3.661, "hse06": 4.931, "dielectric_dependent_pbe0": 6.05, "dielectric_dependent_pbe0_with_vibrations": 5.577}, "cations": {"Si": {"anions_around": 4.0, "median_bond_angstrom": 1.624}, "Ti": {"anions_around": 5.095, "median_bond_angstrom": 1.866}}, "largest_force_left_ev_angstrom": 0.05, "structure_from_learned_potential": {"lattice_angstrom": [[11.425, 0.0, 0.0], [0.0, 11.425, 0.0], [0.0, 0.0, 11.425]], "sites_fractional": [["O", 0.6398, 0.3889, 0.5644], ["O", 0.2786, 0.1608, 0.6188], ["O", 0.6568, 0.738, 0.7787], ["O", 0.1533, 0.6199, 0.0322], ["O", 0.6948, 0.6286, 0.5525], ["O", 0.871, 0.3761, 0.3904], ["O", 0.6267, 0.7371, 0.0738], ["Ti", 0.9043, 0.2484, 0.2998], ["Ti", 0.642, 0.8138, 0.9391], ["O", 0.3992, 0.1246, 0.8552], ["Ti", 0.9656, 0.5191, 0.7842], ["O", 0.023, 0.9414, 0.2722], ["O", 0.3733, 0.7722, 0.0233], ["Ti", 0.73, 0.6064, 0.3846], ["Ti", 0.9571, 0.5713, 0.2781], ["O", 0.2703, 0.4343, 0.739], ["Si", 0.9783, 0.1542, 0.5305], ["O", 0.3148, 0.1416, 0.3832], ["O", 0.9911, 0.2233, 0.0141], ["O", 0.6389, 0.476, 0.3543], ["Si", 0.9181, 0.9703, 0.1814], ["Si", 0.3516, 0.8144, 0.8894], ["Ti", 0.7947, 0.0798, 0.7347], ["O", 0.0199, 0.7091, 0.2381], ["O", 0.7893, 0.3008, 0.1707], ["O", 0.2123, 0.8226, 0.2046], ["Ti", 0.4047, 0.252, 0.3039], ["O", 0.8071, 0.5405, 0.8596], ["O", 0.6105, 0.9607, 0.9916], ["O", 0.0345, 0.4462, 0.9146], ["Si", 0.8975, 0.9323, 0.9308], ["O", 0.6505, 0.1833, 0.0427], ["O", 0.0673, 0.4803, 0.6496], ["O", 0.3335, 0.5861, 0.1908], ["Ti", 0.8362, 0.2041, 0.0305], ["O", 0.5343, 0.1816, 0.2303], ["Si", 0.2433, 0.0912, 0.4968], ["O", 0.2702, 0.3608, 0.2697], ["O", 0.3086, 0.6872, 0.5634], ["Si", 0.0946, 0.8199, 0.2838], ["O", 0.7996, 0.8328, 0.9401], ["O", 0.2088, 0.1455, 0.9761], ["O", 0.4739, 0.3265, 0.4195], ["Ti", 0.9463, 0.4541, 0.5155], ["Ti", 0.4148, 0.1345, 0.6999], ["Si", 0.555, 0.4357, 0.4604], ["Si", 0.4429, 0.6468, 0.5849], ["O", 0.7053, 0.9572, 0.7044], ["O", 0.2089, 0.3407, 0.4909], ["O", 0.9987, 0.2911, 0.5677], ["Ti", 0.6658, 0.8159, 0.2109], ["O", 0.5676, 0.9396, 0.2201], ["Ti", 0.5648, 0.8691, 0.6926], ["Ti", 0.7575, 0.643, 0.6895], ["O", 0.0775, 0.4831, 0.3824], ["O", 0.383, 0.5015, 0.963], ["O", 0.8085, 0.8849, 0.2059], ["O", 0.8072, 0.5986, 0.2421], ["O", 0.8782, 0.1067, 0.1812], ["O", 0.6481, 0.736, 0.3444], ["O", 0.4811, 0.845, 0.836], ["O", 0.8886, 0.1458, 0.4201], ["Ti", 0.2642, 0.7046, 0.1137], ["Si", 0.0893, 0.4936, 0.0392], ["O", 0.0161, 0.6631, 0.8094], ["O", 0.8107, 0.3152, 0.9192], ["O", 0.7154, 0.2113, 0.7017], ["O", 0.4858, 0.0043, 0.652], ["O", 0.4716, 0.5452, 0.4918], ["O", 0.1025, 0.8145, 0.6557], ["Si", 0.6243, 0.3195, 0.6857], ["Ti", 0.2125, 0.8125, 0.5442], ["O", 0.494, 0.2673, 0.6815], ["O", 0.2899, 0.7054, 0.8236], ["O", 0.102, 0.0966, 0.4919], ["O", 0.8587, 0.4986, 0.6534], ["O", 0.8726, 0.7522, 0.6669], ["O", 0.8398, 0.0639, 0.9006], ["Ti", 0.3422, 0.4492, 0.1117], ["O", 0.465, 0.3674, 0.1633], ["O", 0.2761, 0.935, 0.8962], ["Ti", 0.5476, 0.0511, 0.11], ["O", 0.0618, 0.2707, 0.3036], ["Ti", 0.164, 0.3494, 0.6481], ["O", 0.92, 0.0829, 0.6393], ["O", 0.9699, 0.9444, 0.0504], ["O", 0.8953, 0.5928, 0.4413], ["O", 0.5144, 0.7709, 0.5809], ["O", 0.0024, 0.4823, 0.1472], ["Ti", 0.6281, 0.3116, 0.1335], ["Si", 0.3178, 0.0607, 0.9516], ["Ti", 0.1192, 0.2693, 0.9361], ["Si", 0.1567, 0.3647, 0.3598], ["O", 0.3936, 0.0492, 0.0706], ["Si", 0.9919, 0.7851, 0.736], ["O", 0.6369, 0.4087, 0.7942], ["O", 0.1273, 0.792, 0.4168], ["O", 0.1926, 0.3896, 0.0444], ["O", 0.6496, 0.4304, 0.0239], ["O", 0.1122, 0.2625, 0.7799], ["Si", 0.7257, 0.4293, 0.9035], ["O", 0.4622, 0.5862, 0.7136], ["Ti", 0.3462, 0.5508, 0.8147], ["O", 0.278, 0.9546, 0.5187], ["O", 0.9798, 0.8971, 0.822]]}, "structure_after_r2scan": {"lattice_angstrom": [[11.76, -0.05, 0.3], [-0.05, 11.281, -0.301], [0.3, -0.301, 10.973]], "sites_fractional": [["O", 0.632, 0.393, 0.5502], ["O", 0.2833, 0.1583, 0.6161], ["O", 0.6913, 0.7545, 0.7224], ["O", 0.1703, 0.6184, 0.042], ["O", 0.7166, 0.6859, 0.4752], ["O", 0.8728, 0.3858, 0.4023], ["O", 0.6482, 0.7183, 0.0139], ["Ti", 0.9014, 0.2449, 0.3143], ["Ti", 0.6738, 0.815, 0.898], ["O", 0.3804, 0.1455, 0.8621], ["Ti", 0.9501, 0.5369, 0.8068], ["O", 0.0003, 0.9308, 0.2914], ["O", 0.3868, 0.778, 0.0375], ["Ti", 0.6707, 0.6068, 0.3368], ["Ti", 0.9498, 0.5628, 0.2913], ["O", 0.258, 0.4437, 0.7359], ["Si", 0.9701, 0.156, 0.5532], ["O", 0.2933, 0.1373, 0.3734], ["O", 0.9792, 0.2418, 0.0191], ["O", 0.6236, 0.4261, 0.3149], ["Si", 0.909, 0.9567, 0.1905], ["Si", 0.3748, 0.8125, 0.8973], ["Ti", 0.7804, 0.1164, 0.7693], ["O", 0.0038, 0.7024, 0.242], ["O", 0.7928, 0.297, 0.1872], ["O", 0.1993, 0.817, 0.2205], ["Ti", 0.3851, 0.2522, 0.307], ["O", 0.8224, 0.5005, 0.9032], ["O", 0.6273, 0.9383, 0.0214], ["O", 0.0461, 0.4623, 0.9094], ["Si", 0.9172, 0.9353, 0.9299], ["O", 0.6572, 0.1693, 0.0728], ["O", 0.052, 0.4893, 0.6652], ["O", 0.3393, 0.5808, 0.1966], ["Ti", 0.8323, 0.1949, 0.0504], ["O", 0.5268, 0.1855, 0.2569], ["Si", 0.2315, 0.0863, 0.4979], ["O", 0.2596, 0.3571, 0.267], ["O", 0.3251, 0.677, 0.523], ["Si", 0.0766, 0.8122, 0.2966], ["O", 0.8248, 0.8316, 0.9134], ["O", 0.1966, 0.127, 0.9998], ["O", 0.4381, 0.3388, 0.4356], ["Ti", 0.9454, 0.4685, 0.5301], ["Ti", 0.411, 0.1471, 0.7003], ["Si", 0.5488, 0.422, 0.444], ["Si", 0.4526, 0.6513, 0.5619], ["O", 0.6903, 0.984, 0.7579], ["O", 0.1932, 0.335, 0.4958], ["O", 0.9884, 0.2963, 0.5908], ["Ti", 0.6517, 0.829, 0.1579], ["O", 0.5607, 0.9449, 0.2392], ["Ti", 0.5719, 0.8871, 0.6856], ["Ti", 0.8025, 0.6868, 0.6073], ["O", 0.0749, 0.4826, 0.3892], ["O", 0.3915, 0.4895, 0.9545], ["O", 0.7945, 0.8756, 0.2008], ["O", 0.8024, 0.5763, 0.2538], ["O", 0.8754, 0.0972, 0.1907], ["O", 0.5991, 0.7086, 0.2545], ["O", 0.5021, 0.841, 0.8334], ["O", 0.8868, 0.1458, 0.4387], ["Ti", 0.2756, 0.7037, 0.1269], ["Si", 0.0985, 0.4947, 0.0394], ["O", 0.9933, 0.6874, 0.8219], ["O", 0.7825, 0.2656, 0.8958], ["O", 0.7012, 0.2136, 0.6759], ["O", 0.4912, 0.0168, 0.65], ["O", 0.5178, 0.5647, 0.4533], ["O", 0.1442, 0.7931, 0.6755], ["Si", 0.6182, 0.3266, 0.6779], ["Ti", 0.2209, 0.799, 0.5318], ["O", 0.4867, 0.2851, 0.6885], ["O", 0.316, 0.7002, 0.8277], ["O", 0.0933, 0.0951, 0.5142], ["O", 0.8456, 0.5382, 0.6649], ["O", 0.9174, 0.7945, 0.6367], ["O", 0.849, 0.0607, 0.9256], ["Ti", 0.3428, 0.441, 0.1058], ["O", 0.4515, 0.3463, 0.155], ["O", 0.2995, 0.9319, 0.8986], ["Ti", 0.546, 0.0526, 0.1288], ["O", 0.0551, 0.2632, 0.3057], ["Ti", 0.1455, 0.3549, 0.6587], ["O", 0.9052, 0.0936, 0.6686], ["O", 0.9755, 0.9289, 0.0585], ["O", 0.9197, 0.6097, 0.4668], ["O", 0.5141, 0.7795, 0.5754], ["O", 0.012, 0.4778, 0.1536], ["Ti", 0.6237, 0.3121, 0.1654], ["Si", 0.3175, 0.064, 0.963], ["Ti", 0.1193, 0.2527, 0.9485], ["Si", 0.1465, 0.3603, 0.3617], ["O", 0.3995, 0.0598, 0.0767], ["Si", 0.016, 0.7998, 0.7342], ["O", 0.6437, 0.4137, 0.7948], ["O", 0.1057, 0.7835, 0.4334], ["O", 0.1949, 0.385, 0.0373], ["O", 0.6501, 0.4061, 0.0376], ["O", 0.1209, 0.2508, 0.7867], ["Si", 0.7247, 0.4001, 0.9082], ["O", 0.4626, 0.5717, 0.68], ["Ti", 0.3574, 0.5426, 0.8043], ["O", 0.2692, 0.9486, 0.5051], ["O", 0.0127, 0.9212, 0.8201]]}, "run_times": ["r²SCAN and HSE06 on the channel's crystal in our DFT code (4 atoms): 11 s on 16 vCPUs (Intel Xeon).", "melt, quench and vibrations of the glass with PET-MAD, 6 runs (105 atoms): 3,016 to 3,149 s each on 4 vCPUs (AMD EPYC).", "r²SCAN relaxation of the glass in our DFT code, 6 runs (105 atoms): 225 to 812 s each on 16 vCPUs (AMD EPYC, Intel Xeon).", "levels of the glass in our DFT code, once with HSE06 and twice with dielectric-dependent PBE0, 6 runs (105 atoms): 251 to 456 s each on 16 vCPUs (AMD EPYC, Intel Xeon).", "melt and quench of the insulator on the channel with PET-MAD, 10 runs (291 atoms): 1,363 to 3,841 s each on 16 vCPUs (AMD EPYC).", "r²SCAN relaxation of the stack in our DFT code, 10 runs (381 atoms): 324 to 1,009 s each on 16 vCPUs (AMD EPYC, Intel Xeon)."]}